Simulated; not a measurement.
{"formula": "Y5Pt2In4", "space_group": "Pbam", "property": "electric field gradients and quadrupole couplings", "method": {"name": "r²SCAN", "program": "dft", "known_error": "These runs use's own PAW data, which differ from the ground state's."}, "notes": ["The gradients are for atoms at rest. Vzz is the tensor's principal value of largest size. A coupling is the size of eQVzz/h, for the isotope's tabulated quadrupole moment Q (Stone, IAEA, INDC(NDS)-0833, 2021). A site's number counts its element's sites in the structure's order.", "Spin–orbit coupling is left out, which can move the gradients at and beside Pt and In. In our tests it moved some heavy elements' by next to nothing, and Bi's in Bi₂Se₃ by over half.", "We haven't compared a gradient at Pt with measurement, so the known error doesn't cover it."], "caution": "Some of these results are doubtful; see the notes after them.", "structure": {"cell": {"a": 8.072, "b": 18.184, "c": 3.658}, "sites": [["Y", "2a", 0, 0, 0], ["Y", "4g", 0.1149, 0.4155, 0], ["Y", "4g", 0.2418, 0.2209, 0], ["Pt", "4h", 0.0236, 0.3039, 0.5], ["In", "4h", 0.0762, 0.851, 0.5], ["In", "4h", 0.2105, 0.5681, 0.5]], "relaxed_in": "r²SCAN", "starting_structure": "a calculated one from the Materials Cloud three-dimensional crystals database, as copied in the data set Massive Atomic Diversity"}, "values": {"sites": {"Y1": {"Vzz_1e21_V_per_m2": -1.88, "asymmetry": 0.96}, "Y2": {"Vzz_1e21_V_per_m2": 3.41, "asymmetry": 0.09}, "Y3": {"Vzz_1e21_V_per_m2": 7.9, "asymmetry": 0.22}, "Pt": {"Vzz_1e21_V_per_m2": 32.3, "asymmetry": 0.37, "Vzz_axis": "along c"}, "In1": {"Vzz_1e21_V_per_m2": -10.2, "asymmetry": 0.26, "isotope": "115In", "quadrupole_coupling_size_MHz": 190, "highest_NQR_line_MHz": 31.5}, "In2": {"Vzz_1e21_V_per_m2": -8.16, "asymmetry": 0.5, "isotope": "115In", "quadrupole_coupling_size_MHz": 152, "highest_NQR_line_MHz": 24.9}}}, "ground_state": {"method": "r²SCAN", "program": "dft", "energy_above_hull_meV_per_atom": 0, "magnetic_order": "none"}, "notes_on_the_results": {"notes": ["By Löwdin's projections in the DFT code, Pt's d orbitals hold 9.00 electrons, and dxy + dx²−y² − (dxz + dyz)/2 − dz² is 0.00, with z along the axis of Vzz. These counts move charge from anions to cations, so they compare only between sites with like neighbours, and to about 0.03 electron. A positive imbalance makes Vzz more positive, but uneven p orbitals, which aren't counted, often outweigh it.", "The gradient at Pt is what is left of large parts that cancel.", "At Y1, Y2, Y3, In1 and In2, a coarser mesh of k-points may change the gradient by up to a quarter, or by 0.04 × 10²¹ V/m² where it is small.", "Where the asymmetry is near 1, Vzz's sign and axis say little."]}, "run_times": {"this_property": ["r²SCAN single point with electric field gradients (22 atoms, 360 k-points): 4.2 min on 4 vCPUs (Intel Xeon).", "r²SCAN single point with electric field gradients on a coarser k-mesh as a check (22 atoms, 180 k-points): 72 s on 4 vCPUs (Intel Xeon).", "r²SCAN single point (22 atoms, 180 k-points): 36 s on 16 vCPUs (AMD EPYC).", "Together these used 31 vCPU-minutes."]}}